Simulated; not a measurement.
{"formula": "As2Se5", "space_group": "Fdd2", "property": "dielectric response", "method": {"name": "r²SCAN perturbation theory for the field, and r²SCAN+rVV10 finite displacements for the vibrations, at 0 K", "program": "dft", "known_error": "In our tests against measurements, in r²SCAN, electronic permittivities of main-group and closed-shell compounds were typically 4% too high (65 crystals), and static ones under 20 were 4% off (85, mostly measured at room temperature)."}, "notes": ["The indices and the reflectance, at normal incidence, hold well below the gap and above the vibrations, and the polarisability is by Clausius and Mossotti's relation. A single permittivity is a mean over directions, and the single index and the reflectance follow from the mean electronic permittivity. The principal indices are listed lowest first, and the birefringence is their spread.", "Tensors have x along a and y in the plane of a and b, and a Born tensor is that of the atom at its site's listed position, with a row for each direction of the field. An element's sites are numbered in the structure's order.", "The listed frequencies are harmonic, at Γ and transverse, with each degenerate set given once. Stability away from Γ wasn't calculated.", "The static permittivity is for a cell that keeps its shape, so it leaves out any part from a piezoelectric strain.", "The remaining notes are on the crystal's structure and ground state.", "The gap in r²SCAN+rVV10 is typically 20 to 30% too narrow, by our tests."], "caution": "Some of these results are doubtful; see the notes after them.", "values": {"static_permittivity": 7.26, "electronic_permittivity": 6.38, "ionic_permittivity": 0.89, "refractive_index": 2.53, "principal_refractive_indices": [2.455, 2.465, 2.651], "birefringence": 0.196, "reflectance_below_the_gap": 0.187, "electronic_polarisability_Å3_per_formula_unit": 32.8, "static_permittivity_tensor": [[8.19, 0, 0], [0, 7.13, 0], [0, 0, 6.47]], "electronic_permittivity_tensor": [[7.03, 0, 0], [0, 6.08, 0], [0, 0, 6.03]], "born_charges_e": [{"site": "As", "mean": 1.56, "tensor": [[1.65, 0.66, 0.49], [0.35, 1.79, -1.09], [0.5, -0.66, 1.24]]}, {"site": "Se1", "mean": 0.29, "tensor": [[0.9, -0.1, 0], [0.4, -0.1, 0], [0, 0, 0.06]]}, {"site": "Se2", "mean": -0.99, "tensor": [[-1.43, 0.25, -0.4], [0.76, -0.43, 0.24], [-0.3, 0.05, -1.11]]}, {"site": "Se3", "mean": -0.71, "tensor": [[-0.68, 0.07, -0.1], [0.02, -1.31, 0.32], [0.23, 0.67, -0.16]]}], "infrared_active_frequencies_cm-1": [27, 29, 33, 39, 42, 48, 50, 72, 73, 75, 79, 90, 94, 97, 100, 125, 125, 221, 226, 227, 232, 243, 250, 264, 266, 270, 270, 297, 299], "permittivity_that_each_adds": [0.06, 0.0, 0.01, 0.03, 0.01, 0.02, 0.0, 0.01, 0.01, 0.03, 0.02, 0.0, 0.02, 0.0, 0.01, 0.02, 0.0, 0.23, 0.15, 0.06, 0.06, 0.05, 0.0, 0.01, 0.0, 0.01, 0.03, 0.01, 0.02], "other_optical_frequencies_cm-1": [37, 49, 72, 93, 115, 122, 240, 253, 264, 269], "highest_polar_longitudinal_frequency_cm-1": 301}, "measured": ["Measured on As2Se5 (amorphous, glass): refractive index 2.653 (at 5000 nm)."], "structure": {"cell": {"a": 11.791, "b": 21.686, "c": 6.703}, "sites": [["As", "16b", 0.1293, 0.1135, 0], ["Se", "8a", 0, 0, 0.2806], ["Se", "16b", 0.0682, 0.1075, 0.6579], ["Se", "16b", 0.0903, 0.2555, 0.3228]], "relaxed_in": "r²SCAN+rVV10", "starting_structure": "a calculated one from the Open Quantum Materials Database"}, "ground_state": {"method": "r²SCAN+rVV10", "program": "dft", "energy_above_hull_meV_per_atom": 56, "magnetic_order": "none"}, "notes_on_the_results": {"notes": ["Of the 0.89 that the ions add to the mean permittivity, 0.23 comes from the vibration at 221 cm⁻¹ (kinetic energy 64% Se and 36% As) and 0.15 from that at 226 cm⁻¹ (51% As and 49% Se). The polar vibrations' mean frequency, weighted by what each adds and taken over inverse squares, is 73 cm⁻¹.", "The lowest optical vibration's kinetic energy is 77% Se and 23% As, and the highest one's 52% As and 48% Se.", "The stiffness against its softest strain is too small, or too uncertain, to tell whether the structure is mechanically stable.", "The remaining notes are on the crystal's structure and ground state.", "Another structure of this formula, one built by analogy with a form of P₂Se₅, in space group P2_1/c, made of separate As₂Se₅ molecules, lies 9 meV per atom below the crystal."]}, "run_times": {"this_property": ["r²SCAN+rVV10 finite-difference Γ-point phonons with their ground state (14 atoms, 48 k-points): 2.8 min on 16 vCPUs (AMD EPYC).", "r²SCAN DFPT permittivity and Born charges with their ground state (14 atoms, 48 k-points, further k-points of its own for the field's response): 3.4 min on 4 vCPUs (Intel Xeon).", "Together these used 58 vCPU-minutes."]}}